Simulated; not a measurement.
{"formula": "PtIn6Ge2O9", "space_group": "Fm-3m", "property": "relaxed structure and formation energy", "method": {"name": "r²SCAN", "program": "dft", "known_error": "On oxides and halides in our tests, it missed measured formation enthalpies by 0.07 eV per atom and volumes by 1% on average. Its competing phases and elements may have used any of our builds. Put on one zero, their energies agreed within 0.13 meV per atom in nine of ten, but about one magnetic run in fifty ended in another state."}, "notes": ["A learned potential took the relaxation's first steps, and DFT finished it. No distortion of lower symmetry was looked for, except any that an order of spins or orbitals brings, so the crystal may be unstable against one.", "The values with spin–orbit coupling rest on a further run, with no atom moved. All the others leave it out.", "The hull is built from a list of measured and predicted phases of these elements, in the same method. Most of those were relaxed by a learned potential and then loosely by DFT, which in a few left the potential's cell as it was.", "In our tests the cohesive energies of 22 transition metals missed by 0.4 eV per atom on average, and a compound carries its elements' errors in proportion.", "A label such as O1 counts that element's sites, in the structure's order.", "Our list of phases has no other structure of this formula, so none was compared.", "The gap of an oxide of Zn, Cd, In or tetravalent Sn in r²SCAN is often half the real one."], "values": {"formation_energy_eV_per_atom": -1.626, "energy_above_hull_meV_per_atom": 0, "cohesive_energy_eV_per_atom": 4.59, "band_gap_eV": 2.02, "gap_is_direct": false, "least_direct_gap_eV": 2.15, "density_g_per_cm3": 7.56, "volume_Å3_per_atom": 14.31, "magnetic_order": "none", "formation_energy_with_spin_orbit_eV_per_atom": -1.621, "band_gap_with_spin_orbit_eV": 1.93, "least_direct_gap_with_spin_orbit_eV": 2.07, "dimensions_of_bonding": 3, "is_polar": false, "nearest_neighbours_Å": {"Ge–O": 1.76, "In–O": 2.32, "Pt–In": 2.64}, "neighbours": {"Pt": "6 In at 2.64 Å [octahedron]", "In": "5 O (4 at 2.32 and 1 at 2.41 Å) and 1 Pt at 2.64 Å", "Ge": "4 O at 1.76 Å [GeO₄ tetrahedron]", "O1": "6 In at 2.41 Å", "O2": "1 Ge at 1.76 Å and 3 In at 2.32 Å"}, "shortest_distances_of_other_pairs_Å": {"In–In": 3.41, "In–Ge": 3.57}, "lowest_mixture_of_other_formulas": [{"formula": "In2O3", "space_group": "Ia-3", "share_of_atoms": 0.833, "formation_energy_eV_per_atom": -1.851, "structure_is_from": "the Materials Project"}, {"formula": "Pt2Ge3", "space_group": "Pnma", "share_of_atoms": 0.139, "formation_energy_eV_per_atom": -0.408, "structure_is_from": "the Materials Project"}, {"formula": "Ge", "share_of_atoms": 0.028}], "energy_above_that_mixture_meV_per_atom": -27}, "measured": ["Measured at an unlisted temperature: a = 10.060 Å (Köhler et al., Journal of the American Chemical Society, 2005; COD 4111935). The relaxed volume is 1.2% larger. In the measured cell, the relaxed fractional coordinates put every atom within 0.01 Å of its measured place.", "Measured: volume 14.14 Å³/atom (293 K, diffraction)."], "structure": {"cell": {"a": 10.1}, "sites": [["Pt", "4a", 0, 0, 0], ["In", "24e", 0.2615, 0, 0], ["Ge", "8c", 0.25, 0.25, 0.25], ["O", "4b", 0.5, 0.5, 0.5], ["O", "32f", 0.3504, 0.3504, 0.3504]], "relaxed_in": "r²SCAN", "before_relaxation": {"source": "a measured one from the Crystallography Open Database", "space_group": "Fm-3m", "cell": {"a": 10.06}, "sites": [["Pt", "4a", 0, 0, 0], ["In", "24e", 0.2606, 0, 0], ["Ge", "8c", 0.25, 0.25, 0.25], ["O", "4b", 0.5, 0.5, 0.5], ["O", "32f", 0.3506, 0.3506, 0.3506]]}}, "notes_on_the_results": {"notes": ["Through its 5 O, In shares faces with 4 In, and corners with 1 In (In–O–In 180°) and 4 Ge. Through its 4 O, Ge shares corners with 12 In. That count leaves out Pt.", "The formation energy is relative to fcc Pt, tetragonal In, diamond Ge and O₂ molecules.", "The relaxed crystal is itself among the listed phases, one from the Materials Project, and the Materials Project or the COD lists a sample in its space group.", "No moments survive from a start with parallel spins.", "The band gap is indirect, from a point near k = (0.56, 0.56, 0.02) to Γ. The least direct gap lies at X. Here k is in the reciprocal axes of the conventional cell."]}, "run_times": {"relaxation_and_ground_state": ["r²SCAN single point, 3 runs (18 atoms): from 7 s (3×3×3 k-mesh) to 11 s (4×4×4 k-mesh, spin-polarised) on 4 vCPUs (AMD EPYC), summing to 26 s.", "r²SCAN relaxation (18 atoms, 4×4×4 k-mesh, 5 steps): 14 s on 4 vCPUs (AMD EPYC).", "r²SCAN single point with band energies, 3 runs (18 atoms, 4×4×4 k-mesh): from 12 s (bands at 16 k-points) to 13 s (bands at 21 k-points) on 4 vCPUs (AMD EPYC), summing to 37 s.", "r²SCAN+SOC single point with band energies (18 atoms, 3×3×3 k-mesh, bands at 8 k-points): 8 s on 16 vCPUs (AMD EPYC).", "Together these used 7.3 vCPU-minutes."]}}